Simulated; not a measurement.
{"formula": "Zr2Ni2AlBi", "space_group": "I-42d", "property": "Seebeck coefficient against doping and temperature", "of": {"carriers": "holes"}, "method": {"name": "Boltzmann equation at a constant relaxation time, on r²SCAN's bands with spin–orbit coupling", "program": "The DFT code and BoltzTraP2 26.3.1", "known_error": "In our tests on 18 doped crystals with gaps under 1 eV in r²SCAN, it missed 76 measured coefficients by 24 μV/K in the median, and nine in ten by under 100."}, "notes": ["BoltzTraP2 interpolated the bands from 149 k-points that symmetry leaves distinct, and misses further points near the edges by about 2 meV.", "Each mass is that of one parabolic band with as many holes and the same conductivity or Seebeck coefficient. Those are of the holes alone, and count the undoped crystal's own among them.", "The values without an axis are for grains of all orientations side by side.", "While one sign of carrier conducts, the coefficient depends on how the relaxation time changes with energy, and not on its length. The second set of values has scattering in proportion to the density of states, which in doped crystals missed measurements by more, nearly always falling short, and sometimes had the wrong sign.", "Doping only moves the Fermi level in the static crystal's bands, which is crude at 10²¹ per cm³. Phonon drag and polarons are left out, and whether the crystal can be so doped or so heated isn't calculated.", "The remaining notes are on the crystal's structure and ground state.", "In an intermetallic compound, boride, carbide or silicide of a transition metal, the gap in r²SCAN can be too wide as well as too narrow."], "caution": "Some of these results are doubtful; see the notes after them.", "structure": {"cell": {"a": 6.09, "c": 12.172}, "sites": [["Zr", "8c", 0, 0, 0.2425], ["Ni", "8d", 0.2361, 0.25, 0.125], ["Al", "4a", 0, 0, 0], ["Bi", "4b", 0, 0, 0.5]], "relaxed_in": "r²SCAN", "starting_structure": "a calculated one from the Open Quantum Materials Database"}, "values": {"net_doping_per_cm3": [1e+18, 1e+19, 1e+20, 1e+21], "seebeck_coefficient_microvolt_per_K": {"300 K": [721, 523, 327, 148], "600 K": [83, 582, 403, 209], "900 K": [-301, -157, 383, 242]}, "seebeck_coefficient_with_scattering_by_density_of_states_microvolt_per_K": {"300 K": [655, 457, 263, 92], "600 K": [-508, 410, 350, 162], "900 K": [-413, -411, 114, 204]}, "seebeck_coefficient_by_axis_microvolt_per_K": {"a": {"300 K": [728, 530, 334, 152], "600 K": [114, 584, 404, 208], "900 K": [-288, -137, 386, 240]}, "c": {"300 K": [700, 501, 306, 134], "600 K": [-11, 573, 400, 210], "900 K": [-336, -212, 375, 250]}}, "conductivity_over_relaxation_time_1e18_per_ohm_m_s": {"300 K": [0.012, 0.12, 1.2, 11], "600 K": [0.021, 0.093, 0.91, 8.5], "900 K": [0.41, 0.34, 0.74, 6.6]}, "conductivity_over_relaxation_time_by_axis_1e18_per_ohm_m_s": {"a": {"300 K": [0.014, 0.14, 1.4, 13], "600 K": [0.024, 0.11, 1.1, 10], "900 K": [0.45, 0.37, 0.85, 7.6]}, "c": {"300 K": [0.0093, 0.092, 0.9, 7.3], "600 K": [0.016, 0.063, 0.61, 5.5], "900 K": [0.34, 0.27, 0.5, 4.4]}}, "undoped_seebeck_coefficient_microvolt_per_K": {"600 K": -390, "900 K": -313}, "undoped_seebeck_coefficient_with_scattering_by_density_of_states_microvolt_per_K": {"600 K": -579, "900 K": -411}, "undoped_seebeck_coefficient_by_axis_microvolt_per_K": {"a": {"600 K": -368, "900 K": -300}, "c": {"600 K": -450, "900 K": -346}}, "undoped_conductivity_over_relaxation_time_1e18_per_ohm_m_s": {"600 K": 0.026, "900 K": 0.43}, "undoped_conductivity_over_relaxation_time_by_axis_1e18_per_ohm_m_s": {"a": {"600 K": 0.029, "900 K": 0.46}, "c": {"600 K": 0.021, "900 K": 0.35}}, "undoped_carriers_of_each_sign_per_cm3": {"600 K": 5.7e+17, "900 K": 1e+19}, "fermi_level_below_the_valence_band_top_eV": {"300 K": [-0.15, -0.09, -0.03, 0.04], "600 K": [-0.36, -0.25, -0.13, 0.0], "900 K": [-0.42, -0.39, -0.25, -0.06]}, "conductivity_mass_in_electron_masses": {"300 K": [2.3, 2.3, 2.3, 2.5], "600 K": [3.1, 3.1, 3.1, 3.3], "900 K": [4.0, 4.0, 4.1, 4.3]}, "seebeck_mass_in_electron_masses": {"300 K": [5.8, 5.8, 5.9, 6.0], "600 K": [5.4, 5.4, 5.3, 5.2], "900 K": [4.8, 4.8, 4.7, 4.6]}, "highest_power_factor_over_relaxation_time_1e10_W_per_m_K2_s": {"300 K": 25, "600 K": 37, "900 K": 38}, "doping_at_that_power_factor_per_cm3": {"300 K": 1e+21, "600 K": 1e+21, "900 K": 1e+21}, "seebeck_coefficient_at_that_power_factor_microvolt_per_K": {"300 K": 151, "600 K": 209, "900 K": 242}, "gap_of_these_bands_eV": 0.68}, "ground_state": {"method": "r²SCAN", "program": "dft", "energy_above_hull_meV_per_atom": 0, "magnetic_order": "none"}, "notes_on_the_results": {"notes": ["The undoped crystal's own electrons and holes change the coefficient by 10 μV/K or more up to 10¹⁹ per cm³ at 600 K and up to 10²⁰ at 900 K, and the second set's often at heavier doping and lower temperature too. Those values, of which some even have their sign reversed, hang on the gap, and on giving electrons and holes the same relaxation time. HSE06 gives these bands a gap of 0.68 eV.", "The bands have a gap of 0.68 eV, against a gap of 0.69 eV without spin–orbit coupling.", "Within 0.3 eV of their top, the valence bands have maxima at Γ (one valley, shared by 3 bands), at a point near k = (0.07, 0, 0.99) (one valley, in one spin–orbit branch, 0.05 eV lower), at Γ (one valley, 0.10 eV lower), at the zone-boundary point k = (0.5, 0.5, 0) (2 valleys, in one spin–orbit branch, 0.19 eV lower) and further off at other points. Here k is in the reciprocal axes of the conventional cell. Valleys with a barrier of under 15 meV between them count as one. Where the coupling parts the spins, a valley that is named for a point may lie beside it.", "The undoped values hang on the gap, and the coefficient above all on the assumption that electrons and holes have the same relaxation time. At 300 K the gap is too wide for the sums to give them.", "The highest power factor is sought among the dopings of 10¹⁷ to 10²¹ per cm³ that give the coefficient the carriers' own sign, and leave the Fermi level within 0.5 eV of the gap. At 600 and 900 K it is still rising at one of those limits."]}, "run_times": {"this_property": ["r²SCAN+SOC single point with band energies, 3 runs (12 atoms, 75 k-points): from 12 s (bands at 27 k-points) to 58 s (bands at 96 k-points) on 16 vCPUs, summing to 92 s.", "BoltzTraP2, band interpolation and Boltzmann transport (12 atoms, 26 bands, 149 irreducible k-points): 8 s on 4 vCPUs (AMD EPYC).", "BoltzTraP2, band interpolation and search for valleys (12 atoms, 26 bands, 149 irreducible k-points): 4 s on 4 vCPUs (AMD EPYC).", "Together these used 25 vCPU-minutes."]}}